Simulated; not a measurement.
{"formula": "Ba5(BO3)3(CN)", "space_group": "C222_1", "property": "infrared spectrum", "method": {"name": "r²SCAN, from the harmonic vibrations at Γ and the Born charges", "program": "dft", "known_error": "In our tests of r²SCAN on 200 measured infrared and Raman lines of 41 crystals, half of the frequencies were within 1.6% and nine in ten within 7%, soft ones worst, but no intensity was compared with a measurement."}, "notes": ["By symmetry, the optical modes are 25A, seen in Raman spectra alone; and 31B1 + 27B2 + 28B3, seen in both Raman and infrared spectra.", "Only a few kinds of bond are examined in naming a mode's motion, so it may also stretch others.", "The lines are at their harmonic, transverse frequencies. Stability away from Γ wasn't calculated. Intensities are areas, averaged over directions and for a mole of the formula as it's written. A relative one has the largest as 100, and is null where symmetry forbids the line. Brackets give the direction of the field that is absorbed. Only the main shares of the kinetic energy are given.", "The remaining notes are on the crystal's structure and ground state.", "The gap in r²SCAN is typically 20 to 30% too narrow, by our tests."], "values": {"infrared_active_lines": 86, "strongest_line_cm-1": 1186, "its_intensity_km_per_mol": 3085, "total_intensity_km_per_mol": 12125, "highest_polar_longitudinal_frequency_cm-1": 2120, "lines": [{"frequency_cm-1": 53, "symmetry": "B3 (∥ a)", "relative_intensity": 0, "raman_active": true, "kinetic_energy": "Ba 85%"}, {"frequency_cm-1": 56, "symmetry": "B2 (∥ b)", "relative_intensity": 0, "raman_active": true, "kinetic_energy": "Ba 93%"}, {"frequency_cm-1": 56, "symmetry": "B1 (∥ c)", "relative_intensity": 0, "raman_active": true, "kinetic_energy": "Ba 84%"}, {"frequency_cm-1": 63, "symmetry": "B1 (∥ c)", "relative_intensity": 0, "raman_active": true, "kinetic_energy": "Ba 84%"}, {"frequency_cm-1": 65, "symmetry": "B1 (∥ c)", "relative_intensity": 0, "raman_active": true, "kinetic_energy": "Ba 85%"}, {"frequency_cm-1": 67, "symmetry": "B3 (∥ a)", "relative_intensity": 0, "raman_active": true, "kinetic_energy": "Ba 83%"}, {"frequency_cm-1": 69, "symmetry": "A", "relative_intensity": null, "raman_active": true, "kinetic_energy": "Ba 93%"}, {"frequency_cm-1": 72, "symmetry": "B2 (∥ b)", "relative_intensity": 3, "raman_active": true, "kinetic_energy": "Ba 69%, O 18%"}, {"frequency_cm-1": 73, "symmetry": "B1 (∥ c)", "relative_intensity": 0, "raman_active": true, "kinetic_energy": "Ba 91%"}, {"frequency_cm-1": 75, "symmetry": "B1 (∥ c)", "relative_intensity": 0, "raman_active": true, "kinetic_energy": "Ba 92%"}, {"frequency_cm-1": 76, "symmetry": "A", "relative_intensity": null, "raman_active": true, "kinetic_energy": "Ba 94%"}, {"frequency_cm-1": 78, "symmetry": "B3 (∥ a)", "relative_intensity": 0, "raman_active": true, "kinetic_energy": "Ba 80%"}, {"frequency_cm-1": 82, "symmetry": "B3 (∥ a)", "relative_intensity": 0, "raman_active": true, "kinetic_energy": "Ba 91%"}, {"frequency_cm-1": 85, "symmetry": "B2 (∥ b)", "relative_intensity": 0, "raman_active": true, "kinetic_energy": "Ba 87%"}, {"frequency_cm-1": 90, "symmetry": "A", "relative_intensity": null, "raman_active": true, "kinetic_energy": "Ba 75%"}, {"frequency_cm-1": 95, "symmetry": "B2 (∥ b)", "relative_intensity": 0, "raman_active": true, "kinetic_energy": "Ba 80%, O 18%"}, {"frequency_cm-1": 102, "symmetry": "A", "relative_intensity": null, "raman_active": true, "kinetic_energy": "Ba 89%"}, {"frequency_cm-1": 102, "symmetry": "B1 (∥ c)", "relative_intensity": 0, "raman_active": true, "kinetic_energy": "Ba 91%"}, {"frequency_cm-1": 108, "symmetry": "B3 (∥ a)", "relative_intensity": 0, "raman_active": true, "kinetic_energy": "Ba 84%"}, {"frequency_cm-1": 108, "symmetry": "B2 (∥ b)", "relative_intensity": 0, "raman_active": true, "kinetic_energy": "Ba 85%"}, {"frequency_cm-1": 114, "symmetry": "A", "relative_intensity": null, "raman_active": true, "kinetic_energy": "Ba 44%, N 28%, C 24%"}, {"frequency_cm-1": 114, "symmetry": "B2 (∥ b)", "relative_intensity": 3, "raman_active": true, "kinetic_energy": "N 30%, Ba 30%, C 26%", "motion": "shifts CN groups"}, {"frequency_cm-1": 114, "symmetry": "B3 (∥ a)", "relative_intensity": 2, "raman_active": true, "kinetic_energy": "Ba 63%, N 22%"}, {"frequency_cm-1": 115, "symmetry": "B1 (∥ c)", "relative_intensity": 0, "raman_active": true, "kinetic_energy": "C 44%, N 35%, Ba 15%"}, {"frequency_cm-1": 118, "symmetry": "B3 (∥ a)", "relative_intensity": 0, "raman_active": true, "kinetic_energy": "C 36%, Ba 35%, N 22%"}, {"frequency_cm-1": 119, "symmetry": "B1 (∥ c)", "relative_intensity": 0, "raman_active": true, "kinetic_energy": "Ba 66%, O 18%"}, {"frequency_cm-1": 122, "symmetry": "A", "relative_intensity": null, "raman_active": true, "kinetic_energy": "Ba 62%"}, {"frequency_cm-1": 127, "symmetry": "B2 (∥ b)", "relative_intensity": 2, "raman_active": true, "kinetic_energy": "Ba 49%, O 36%"}, {"frequency_cm-1": 128, "symmetry": "B1 (∥ c)", "relative_intensity": 4, "raman_active": true, "kinetic_energy": "O 49%, Ba 36%"}, {"frequency_cm-1": 129, "symmetry": "B3 (∥ a)", "relative_intensity": 0, "raman_active": true, "kinetic_energy": "O 43%, Ba 39%"}, {"frequency_cm-1": 132, "symmetry": "B1 (∥ c)", "relative_intensity": 0, "raman_active": true, "kinetic_energy": "Ba 51%, N 32%"}, {"frequency_cm-1": 136, "symmetry": "B1 (∥ c)", "relative_intensity": 0, "raman_active": true, "kinetic_energy": "N 44%, O 39%"}, {"frequency_cm-1": 137, "symmetry": "B2 (∥ b)", "relative_intensity": 0, "raman_active": true, "kinetic_energy": "Ba 70%, O 24%"}, {"frequency_cm-1": 137, "symmetry": "B3 (∥ a)", "relative_intensity": 3, "raman_active": true, "kinetic_energy": "N 42%, Ba 33%, O 19%"}, {"frequency_cm-1": 139, "symmetry": "A", "relative_intensity": null, "raman_active": true, "kinetic_energy": "Ba 96%"}, {"frequency_cm-1": 151, "symmetry": "B1 (∥ c)", "relative_intensity": 13, "raman_active": true, "kinetic_energy": "O 62%, Ba 21%"}, {"frequency_cm-1": 151, "symmetry": "B3 (∥ a)", "relative_intensity": 0, "raman_active": true, "kinetic_energy": "O 48%, Ba 31%"}, {"frequency_cm-1": 155, "symmetry": "B2 (∥ b)", "relative_intensity": 0, "raman_active": true, "kinetic_energy": "O 90%", "motion": "turns BO₃ groups"}, {"frequency_cm-1": 162, "symmetry": "A", "relative_intensity": null, "raman_active": true, "kinetic_energy": "O 80%", "motion": "shifts BO₃ groups"}, {"frequency_cm-1": 162, "symmetry": "B3 (∥ a)", "relative_intensity": 0, "raman_active": true, "kinetic_energy": "N 40%, C 28%, Ba 19%"}, {"frequency_cm-1": 166, "symmetry": "B1 (∥ c)", "relative_intensity": 1, "raman_active": true, "kinetic_energy": "O 29%, Ba 28%, N 28%"}, {"frequency_cm-1": 172, "symmetry": "A", "relative_intensity": null, "raman_active": true, "kinetic_energy": "O 89%", "motion": "turns BO₃ groups"}, {"frequency_cm-1": 176, "symmetry": "B3 (∥ a)", "relative_intensity": 2, "raman_active": true, "kinetic_energy": "O 71%, Ba 16%"}, {"frequency_cm-1": 178, "symmetry": "B1 (∥ c)", "relative_intensity": 0, "raman_active": true, "kinetic_energy": "O 48%, C 24%"}, {"frequency_cm-1": 182, "symmetry": "B2 (∥ b)", "relative_intensity": 27, "raman_active": true, "kinetic_energy": "O 71%, Ba 17%", "motion": "shifts BO₃ groups"}, {"frequency_cm-1": 186, "symmetry": "B1 (∥ c)", "relative_intensity": 0, "raman_active": true, "kinetic_energy": "O 86%", "motion": "turns BO₃ groups"}, {"frequency_cm-1": 186, "symmetry": "B3 (∥ a)", "relative_intensity": 18, "raman_active": true, "kinetic_energy": "O 65%, Ba 18%", "motion": "shifts BO₃ groups"}, {"frequency_cm-1": 187, "symmetry": "B1 (∥ c)", "relative_intensity": 0, "raman_active": true, "kinetic_energy": "O 69%, Ba 18%"}, {"frequency_cm-1": 191, "symmetry": "B2 (∥ b)", "relative_intensity": 0, "raman_active": true, "kinetic_energy": "O 84%", "motion": "shifts BO₃ groups"}, {"frequency_cm-1": 192, "symmetry": "A", "relative_intensity": null, "raman_active": true, "kinetic_energy": "O 80%", "motion": "shifts BO₃ groups"}, {"frequency_cm-1": 197, "symmetry": "B3 (∥ a)", "relative_intensity": 0, "raman_active": true, "kinetic_energy": "O 72%"}, {"frequency_cm-1": 199, "symmetry": "B2 (∥ b)", "relative_intensity": 0, "raman_active": true, "kinetic_energy": "O 83%", "motion": "turns BO₃ groups"}, {"frequency_cm-1": 202, "symmetry": "B1 (∥ c)", "relative_intensity": 4, "raman_active": true, "kinetic_energy": "O 84%", "motion": "turns BO₃ groups"}, {"frequency_cm-1": 208, "symmetry": "A", "relative_intensity": null, "raman_active": true, "kinetic_energy": "O 91%"}, {"frequency_cm-1": 209, "symmetry": "B1 (∥ c)", "relative_intensity": 0, "raman_active": true, "kinetic_energy": "O 86%"}, {"frequency_cm-1": 210, "symmetry": "B2 (∥ b)", "relative_intensity": 3, "raman_active": true, "kinetic_energy": "O 90%", "motion": "turns BO₃ groups"}, {"frequency_cm-1": 212, "symmetry": "A", "relative_intensity": null, "raman_active": true, "kinetic_energy": "O 82%", "motion": "shifts BO₃ groups"}, {"frequency_cm-1": 218, "symmetry": "B3 (∥ a)", "relative_intensity": 3, "raman_active": true, "kinetic_energy": "O 83%", "motion": "turns BO₃ groups"}, {"frequency_cm-1": 219, "symmetry": "B2 (∥ b)", "relative_intensity": 0, "raman_active": true, "kinetic_energy": "O 86%"}, {"frequency_cm-1": 224, "symmetry": "B1 (∥ c)", "relative_intensity": 1, "raman_active": true, "kinetic_energy": "O 89%", "motion": "turns BO₃ groups"}, {"frequency_cm-1": 224, "symmetry": "B3 (∥ a)", "relative_intensity": 5, "raman_active": true, "kinetic_energy": "O 74%"}, {"frequency_cm-1": 233, "symmetry": "A", "relative_intensity": null, "raman_active": true, "kinetic_energy": "O 79%", "motion": "shifts BO₃ groups"}, {"frequency_cm-1": 240, "symmetry": "B2 (∥ b)", "relative_intensity": 0, "raman_active": true, "kinetic_energy": "O 79%, B 19%", "motion": "shifts BO₃ groups"}, {"frequency_cm-1": 243, "symmetry": "B3 (∥ a)", "relative_intensity": 1, "raman_active": true, "kinetic_energy": "O 83%"}, {"frequency_cm-1": 250, "symmetry": "B1 (∥ c)", "relative_intensity": 3, "raman_active": true, "kinetic_energy": "O 84%"}, {"frequency_cm-1": 253, "symmetry": "A", "relative_intensity": null, "raman_active": true, "kinetic_energy": "O 88%", "motion": "turns BO₃ groups"}, {"frequency_cm-1": 263, "symmetry": "B2 (∥ b)", "relative_intensity": 0, "raman_active": true, "kinetic_energy": "O 84%", "motion": "shifts BO₃ groups"}, {"frequency_cm-1": 265, "symmetry": "B1 (∥ c)", "relative_intensity": 8, "raman_active": true, "kinetic_energy": "O 76%"}, {"frequency_cm-1": 281, "symmetry": "A", "relative_intensity": null, "raman_active": true, "kinetic_energy": "O 97%", "motion": "turns BO₃ groups"}, {"frequency_cm-1": 289, "symmetry": "B3 (∥ a)", "relative_intensity": 2, "raman_active": true, "kinetic_energy": "O 57%, C 27%"}, {"frequency_cm-1": 296, "symmetry": "B2 (∥ b)", "relative_intensity": 0, "raman_active": true, "kinetic_energy": "O 84%"}, {"frequency_cm-1": 320, "symmetry": "B1 (∥ c)", "relative_intensity": 0, "raman_active": true, "kinetic_energy": "C 85%"}, {"frequency_cm-1": 326, "symmetry": "B3 (∥ a)", "relative_intensity": 0, "raman_active": true, "kinetic_energy": "C 65%, O 28%"}, {"frequency_cm-1": 563, "symmetry": "B1 (∥ c)", "relative_intensity": 0, "raman_active": true, "kinetic_energy": "O 91%", "motion": "bends BO₃ groups"}, {"frequency_cm-1": 567, "symmetry": "A", "relative_intensity": null, "raman_active": true, "kinetic_energy": "O 92%", "motion": "bends BO₃ groups"}, {"frequency_cm-1": 572, "symmetry": "B1 (∥ c)", "relative_intensity": 0, "raman_active": true, "kinetic_energy": "O 91%", "motion": "bends BO₃ groups"}, {"frequency_cm-1": 573, "symmetry": "B3 (∥ a)", "relative_intensity": 0, "raman_active": true, "kinetic_energy": "O 90%", "motion": "bends BO₃ groups"}, {"frequency_cm-1": 574, "symmetry": "B2 (∥ b)", "relative_intensity": 1, "raman_active": true, "kinetic_energy": "O 91%", "motion": "bends BO₃ groups"}, {"frequency_cm-1": 578, "symmetry": "B2 (∥ b)", "relative_intensity": 0, "raman_active": true, "kinetic_energy": "O 93%", "motion": "bends BO₃ groups"}, {"frequency_cm-1": 582, "symmetry": "B3 (∥ a)", "relative_intensity": 2, "raman_active": true, "kinetic_energy": "O 92%", "motion": "bends BO₃ groups"}, {"frequency_cm-1": 584, "symmetry": "B1 (∥ c)", "relative_intensity": 0, "raman_active": true, "kinetic_energy": "O 93%", "motion": "bends BO₃ groups"}, {"frequency_cm-1": 584, "symmetry": "B2 (∥ b)", "relative_intensity": 0, "raman_active": true, "kinetic_energy": "O 94%", "motion": "bends BO₃ groups"}, {"frequency_cm-1": 586, "symmetry": "B3 (∥ a)", "relative_intensity": 0, "raman_active": true, "kinetic_energy": "O 93%", "motion": "bends BO₃ groups"}, {"frequency_cm-1": 588, "symmetry": "A", "relative_intensity": null, "raman_active": true, "kinetic_energy": "O 92%", "motion": "bends BO₃ groups"}, {"frequency_cm-1": 594, "symmetry": "A", "relative_intensity": null, "raman_active": true, "kinetic_energy": "O 91%", "motion": "bends BO₃ groups"}, {"frequency_cm-1": 747, "symmetry": "B1 (∥ c)", "relative_intensity": 6, "raman_active": true, "kinetic_energy": "B 80%, O 20%", "motion": "bends BO₃ groups"}, {"frequency_cm-1": 748, "symmetry": "A", "relative_intensity": null, "raman_active": true, "kinetic_energy": "B 80%, O 20%", "motion": "bends BO₃ groups"}, {"frequency_cm-1": 753, "symmetry": "B3 (∥ a)", "relative_intensity": 0, "raman_active": true, "kinetic_energy": "B 79%, O 21%", "motion": "bends BO₃ groups"}, {"frequency_cm-1": 756, "symmetry": "B2 (∥ b)", "relative_intensity": 0, "raman_active": true, "kinetic_energy": "B 78%, O 21%", "motion": "bends BO₃ groups"}, {"frequency_cm-1": 773, "symmetry": "B1 (∥ c)", "relative_intensity": 0, "raman_active": true, "kinetic_energy": "B 83%, O 17%", "motion": "bends BO₃ groups"}, {"frequency_cm-1": 774, "symmetry": "B2 (∥ b)", "relative_intensity": 8, "raman_active": true, "kinetic_energy": "B 82%, O 18%", "motion": "bends BO₃ groups"}, {"frequency_cm-1": 896, "symmetry": "B3 (∥ a)", "relative_intensity": 0, "raman_active": true, "kinetic_energy": "O 100%", "motion": "stretches B–O symmetrically"}, {"frequency_cm-1": 899, "symmetry": "A", "relative_intensity": null, "raman_active": true, "kinetic_energy": "O 100%", "motion": "stretches B–O symmetrically"}, {"frequency_cm-1": 903, "symmetry": "B3 (∥ a)", "relative_intensity": 0, "raman_active": true, "kinetic_energy": "O 99%", "motion": "stretches B–O symmetrically"}, {"frequency_cm-1": 905, "symmetry": "B1 (∥ c)", "relative_intensity": 0, "raman_active": true, "kinetic_energy": "O 100%", "motion": "stretches B–O symmetrically"}, {"frequency_cm-1": 906, "symmetry": "B2 (∥ b)", "relative_intensity": 0, "raman_active": true, "kinetic_energy": "O 100%", "motion": "stretches B–O symmetrically"}, {"frequency_cm-1": 907, "symmetry": "A", "relative_intensity": null, "raman_active": true, "kinetic_energy": "O 99%", "motion": "stretches B–O symmetrically"}, {"frequency_cm-1": 1183, "symmetry": "A", "relative_intensity": null, "raman_active": true, "kinetic_energy": "B 75%, O 25%", "motion": "stretches B–O antisymmetrically"}, {"frequency_cm-1": 1186, "symmetry": "B3 (∥ a)", "relative_intensity": 100, "raman_active": true, "kinetic_energy": "B 75%, O 25%", "motion": "stretches B–O antisymmetrically"}, {"frequency_cm-1": 1191, "symmetry": "B1 (∥ c)", "relative_intensity": 10, "raman_active": true, "kinetic_energy": "B 74%, O 26%", "motion": "stretches B–O antisymmetrically"}, {"frequency_cm-1": 1203, "symmetry": "A", "relative_intensity": null, "raman_active": true, "kinetic_energy": "B 75%, O 25%", "motion": "stretches B–O antisymmetrically"}, {"frequency_cm-1": 1218, "symmetry": "B3 (∥ a)", "relative_intensity": 6, "raman_active": true, "kinetic_energy": "B 75%, O 25%", "motion": "stretches B–O antisymmetrically"}, {"frequency_cm-1": 1221, "symmetry": "B1 (∥ c)", "relative_intensity": 44, "raman_active": true, "kinetic_energy": "B 75%, O 25%", "motion": "stretches B–O antisymmetrically"}, {"frequency_cm-1": 1222, "symmetry": "B2 (∥ b)", "relative_intensity": 0, "raman_active": true, "kinetic_energy": "B 75%, O 25%", "motion": "stretches B–O antisymmetrically"}, {"frequency_cm-1": 1236, "symmetry": "B1 (∥ c)", "relative_intensity": 8, "raman_active": true, "kinetic_energy": "B 76%, O 24%", "motion": "stretches B–O antisymmetrically"}, {"frequency_cm-1": 1239, "symmetry": "B2 (∥ b)", "relative_intensity": 2, "raman_active": true, "kinetic_energy": "B 73%, O 27%", "motion": "stretches B–O antisymmetrically"}, {"frequency_cm-1": 1252, "symmetry": "B3 (∥ a)", "relative_intensity": 8, "raman_active": true, "kinetic_energy": "B 75%, O 25%", "motion": "stretches B–O antisymmetrically"}, {"frequency_cm-1": 1257, "symmetry": "A", "relative_intensity": null, "raman_active": true, "kinetic_energy": "B 75%, O 25%", "motion": "stretches B–O antisymmetrically"}, {"frequency_cm-1": 1273, "symmetry": "B2 (∥ b)", "relative_intensity": 75, "raman_active": true, "kinetic_energy": "B 74%, O 26%", "motion": "stretches B–O antisymmetrically"}, {"frequency_cm-1": 2120, "symmetry": "B2 (∥ b)", "relative_intensity": 1, "raman_active": true, "kinetic_energy": "C 54%, N 46%", "motion": "stretches C–N"}, {"frequency_cm-1": 2120, "symmetry": "A", "relative_intensity": null, "raman_active": true, "kinetic_energy": "C 54%, N 46%", "motion": "stretches C–N"}]}, "structure": {"cell": {"a": 10.475, "b": 14.746, "c": 8.013}, "sites": [["Ba", "4a", 0.2412, 0, 0], ["Ba", "4b", 0, 0.3609, 0.25], ["Ba", "4b", 0, 0.6449, 0.25], ["Ba", "8c", 0.1361, 0.1282, 0.434], ["B", "4a", 0.6268, 0, 0], ["B", "8c", 0.1948, 0.2102, 0.0306], ["C", "4b", 0, 0.8835, 0.25], ["O", "4a", 0.494, 0, 0], ["O", "8c", 0.1209, 0.1484, 0.117], ["O", "8c", 0.1448, 0.2941, 0.9912], ["O", "8c", 0.1799, 0.3119, 0.488], ["O", "8c", 0.1909, 0.4984, 0.1511], ["N", "4b", 0, 0.9629, 0.25]], "relaxed_in": "r²SCAN", "starting_structure": "a calculated one from the Materials Project"}, "ground_state": {"method": "r²SCAN", "program": "dft", "energy_above_hull_meV_per_atom": 20, "magnetic_order": "none"}, "notes_on_the_results": {"notes": ["The Born charges, as means over directions and each element's atoms, are 2.65 for Ba, 1.96 for B, −0.41 for C, −1.98 for O and −0.87 for N. A line's dipole needn't follow from the mean Born charges, since their principal values run from 0.28 to 2.97 for B, from −0.77 to −0.03 for C, from −2.84 to −1.22 for O and from −1.17 to −0.65 for N."]}, "run_times": {"this_property": ["r²SCAN DFPT Γ-point phonons, permittivity and Born charges with their ground state (38 atoms, 3×3×3 k-mesh, further k-points of its own for the field's response): 4.8 min on 16 vCPUs (AMD EPYC)."]}}